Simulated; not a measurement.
{"formula": "SrO2", "space_group": "I4/mmm", "property": "relaxed structure and ground state", "method": {"name": "rev-vdW-DF2", "program": "VASP 6.6.1", "in_general": "The crystal is relaxed with density functional theory in VASP, a plane-wave PAW code, using rev-vdW-DF2, a nonlocal van der Waals functional, with spin. DFT starts from a learned potential's guess (PET-MAD or PET-OMat) where that lies near the starting structure, and from the starting structure too where the guess goes far. A few collinear magnetic orders are tried wherever a moment survives, and the relaxation keeps the starting symmetry unless such an order lowers it. All this is at 0 K, for perfectly ordered crystals, without zero-point energy, spin–orbit coupling or a Hubbard U. VASP gives the energies, forces and stresses, and our own optimiser moves the atoms and the cell, with the stress corrected for the finite cutoff."}, "values": {"volume_Å3_per_atom": 13.97, "density_g_per_cm3": 4.74, "formation_energy_eV_per_atom": -2.093, "band_gap_eV": 2.97, "least_direct_gap_eV": 3.02, "magnetic_order": "none"}, "structure": {"cell": {"a": 3.538, "c": 6.695}, "sites": [["Sr", "2a", 0, 0, 0], ["O", "4e", 0, 0, 0.3877]], "relaxed_in": "rev-vdW-DF2", "starting_structure": "a measured one from the Crystallography Open Database", "before_relaxation": {"space_group": "I4/mmm", "cell": {"a": 3.55, "c": 6.55}, "sites": [["Sr", "2a", 0, 0, 0], ["O", "4e", 0, 0, 0.397]]}}, "measured": ["Measured at an unlisted temperature: a = 3.550 Å and c = 6.550 Å (Zeitschrift für Kristallographie 92, 344, 1935; COD 1010114). Cells that old were often given in kX units, and so may be 0.2% too short. The relaxed volume is 1.5% larger. In the measured cell, the relaxed fractional coordinates put every atom within 0.07 Å of its measured place."], "notes_on_the_results": {"notes": ["Relaxed SrO₂: space group I4/mmm, 3 atoms in the primitive cell, 13.97 Å³ per atom, 4.74 g/cm³", "Neighbours: Sr has 10 O (2 at 2.60 and 8 at 2.61 Å). O has 1 O at 1.50 Å and 5 Sr (1 at 2.60 and 4 at 2.61 Å). The shortest Sr–Sr distance is 3.54 Å.", "Formation energy: −2.093 eV per atom, from fcc Sr (space group Fm-3m) and O₂ molecules.", "Magnetism: no moments survive from a start with parallel spins.", "Band gap (rev-vdW-DF2): 2.97 eV, indirect, from the zone-boundary point k = (0, 0, 1) to a point near k = (0, 0, 0.59). The least direct gap is 3.02 eV, at the zone-boundary point k = (0, 0, 1). Here k is in the reciprocal axes of the conventional cell."]}, "run_times": {"this_calculation": ["VASP, rev-vdW-DF2 single point, 2 runs (3 atoms): 18 s (432 k-points) and 23 s (5×5×5 k-mesh, spin-polarised, light settings) on 16 vCPUs.", "The learned potential PET-OMat, finite-difference Hessian to precondition DFT's relaxation (3 atoms): 12 s on 4 vCPUs (AMD EPYC).", "VASP, rev-vdW-DF2 relaxation (3 atoms, 5×5×5 k-mesh, 3 steps): 31 s on 16 vCPUs (AMD EPYC).", "VASP, rev-vdW-DF2 single point with band energies (3 atoms, 200 k-points, bands at 158 k-points): 26 s on 16 vCPUs (AMD EPYC).", "Together these used 27 vCPU-minutes."]}}